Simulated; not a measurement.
{"formula": "Cu3V2O8", "space_group": "P-1", "property": "lattice thermal conductivity", "of": {"temperature_K": 300}, "method": {"name": "the phonons' Boltzmann equation with three-phonon, four-phonon and isotope scattering but none by spins, and wave-like tunnelling between branches, on forces from r²SCAN", "program": "The DFT code, phono3py 4.13 and FourPhonon 1.3, with our own scripts for the force constants", "known_error": "In our test of r²SCAN near 300 K on 44 crystals that are bonded in three dimensions, it lay typically 13% above single crystals' measured values and 50% above polycrystals', and one in ten was off by a factor of 2. None of those was a metal or a magnet, or held hydrogen."}, "notes": ["The conductivity is a mean over directions, for the perfect lattice as it is at 0 K, whether or not that survives to this temperature.", "The force constants were fitted to the forces in 70 randomly displaced supercells, with Born charges found by perturbation theory with PBEsol+U, on the crystal as relaxed in that, with a U of 7 eV on Cu and 2.4 eV on V.", "The forces are those of the antiferromagnetic state that was calculated, at 0 K. Heat that the spins carry is left out, and so is their scattering of phonons. That scattering would lower the lattice's part, above all where the spins are disordered. In our test at 300 K, MnF₂, MnO and MnTe, and NiO and Fe₂O₃ with a U, came out at 0.7 to 1.4 times their measured conductivities, but Cr₂O₃ at 3.4 times.", "The strongest bonds set the cubic forces' share, which says little of a loosely held atom.", "The carriers' medians are weighted by the heat that each mode carries, and that of the free path needn't be the product of the other two. These medians follow whichever modes still carry the heat, so more scattering can raise them.", "The carriers' speed along a direction is only its part that way, and the figures that name no direction are of the mean.", "Branches are counted from the lowest at each wavevector.", "The phonons' mesh has 693 wavevectors, and a listed mode's share of the heat is that of all its equivalent wavevectors together. The modes nearest Γ also stand for the longer waves that the mesh misses, so their shares, and those of the lowest frequencies, depend on the mesh. The four-phonon rates are sampled at random, so the lifetime and share of a mode that is scattered mostly that way can be far off.", "Tunnelling between branches is in the conductivity, and is left out of the shares of the heat and of the medians.", "The grains' walls are taken to scatter every phonon. The values by axis within one grain have the bulk crystal's tunnelling.", "An element's sites are numbered in the order in which the structure lists them.", "The heat capacity and the diffusivity too are the vibrations' alone.", "Wavevectors q are in the reciprocal axes of the conventional cell.", "The remaining notes are on the crystal's structure and ground state.", "r²SCAN can choose the wrong magnetic order, or give one to a crystal that really has none."], "caution": "The crystal's structure or ground state is in some doubt; see the notes after the results.", "structure": {"cell": {"a": 5.079, "b": 5.415, "c": 6.501, "alpha": 69.46, "beta": 87.89, "gamma": 68.81}, "sites": [["Cu", "1a", 0, 0, 0], ["Cu", "2i", 0.2636, 0.1872, 0.329], ["V", "2i", 0.3668, 0.3421, 0.7853], ["O", "2i", 0.1374, 0.6698, 0.6518], ["O", "2i", 0.2282, 0.1975, 0.0325], ["O", "2i", 0.3106, 0.6444, 0.167], ["O", "2i", 0.3796, 0.1396, 0.6222]], "relaxed_in": "r²SCAN", "starting_structure": "a measured one from the Crystallography Open Database"}, "values": {"conductivity_W_per_m_K": 3.9, "conductivity_by_axis_W_per_m_K": {"a": 4.7, "b": 2.7, "c": 4.1}, "principal_conductivities_W_per_m_K": [1.7, 4.1, 5.8], "isotopically_pure_conductivity_W_per_m_K": 3.9, "conductivity_in_100_nm_grains_W_per_m_K": 3.1, "conductivity_by_axis_within_one_100_nm_grain_W_per_m_K": {"a": 3.7, "b": 2.2, "c": 3.3}, "frequency_below_which_heat_is_carried_in_100_nm_grains_cm-1": {"50%": 97, "90%": 260}, "percent_of_heat_by_the_lowest_three_branches_in_100_nm_grains": 46, "lattice_thermal_diffusivity_mm2_per_s": 1.5, "isochoric_heat_capacity_MJ_per_m3_K": 2.59, "heat_carriers": {"median_free_path_nm": 10, "median_speed_km_per_s": 2.4, "median_lifetime_ps": 4.1, "percent_of_heat_capacity_that_carries_half_the_heat": 1.8}, "heat_carriers_along_the_best_direction": {"median_speed_km_per_s": 2.1, "median_lifetime_ps": 3.8, "percent_of_heat_capacity_that_carries_half_the_heat": 1.5}, "heat_carriers_along_the_worst_direction": {"median_speed_km_per_s": 1.1, "median_lifetime_ps": 3.5, "percent_of_heat_capacity_that_carries_half_the_heat": 1.8}, "frequency_below_which_heat_is_carried_cm-1": {"50%": 72, "90%": 230}, "percent_of_heat_by_frequency_cm-1": {"0 to 50": 35, "50 to 100": 26, "100 to 150": 17, "150 to 200": 9, "200 to 250": 5, "250 to 300": 3, "300 to 350": 2, "over 350": 3}, "percent_of_heat_by_branch": {"1": 12, "2": 26, "3": 19, "4": 6, "5": 6, "6": 4, "7 to 39": 28}, "modes_that_carry_the_most_heat": [{"branch": 2, "at": "q = (1/11, 0, 0)", "equivalent_wavevectors": 2, "frequency_cm-1": 22, "speed_km_per_s": 3.4, "lifetime_ps": 79, "percent_of_heat": 3.1}, {"branch": 3, "at": "q = (0, 0, 1/7)", "equivalent_wavevectors": 2, "frequency_cm-1": 46, "speed_km_per_s": 5.7, "lifetime_ps": 19, "percent_of_heat": 2.7}, {"branch": 3, "at": "q = (0, 1/9, 0)", "equivalent_wavevectors": 2, "frequency_cm-1": 36, "speed_km_per_s": 6.3, "lifetime_ps": 12, "percent_of_heat": 1.9}, {"branch": 3, "at": "q = (1/11, 0, 0)", "equivalent_wavevectors": 2, "frequency_cm-1": 44, "speed_km_per_s": 6.9, "lifetime_ps": 11, "percent_of_heat": 1.8}, {"branch": 3, "at": "q = (0, 1/9, 1/7)", "equivalent_wavevectors": 2, "frequency_cm-1": 51, "speed_km_per_s": 5.2, "lifetime_ps": 15, "percent_of_heat": 1.7}, {"branch": 2, "at": "q = (0, 1/9, 1/7)", "equivalent_wavevectors": 2, "frequency_cm-1": 30, "speed_km_per_s": 3.4, "lifetime_ps": 28, "percent_of_heat": 1.4}, {"branch": 3, "at": "q = (1/11, 0, −1/7)", "equivalent_wavevectors": 2, "frequency_cm-1": 47, "speed_km_per_s": 4.8, "lifetime_ps": 17, "percent_of_heat": 1.4}, {"branch": 1, "at": "q = (1/11, 0, 0)", "equivalent_wavevectors": 2, "frequency_cm-1": 16, "speed_km_per_s": 2.5, "lifetime_ps": 58, "percent_of_heat": 1.2}], "heat_capacity_weighted_anharmonic_linewidth_percent_of_frequency": 2.5, "cubic_forces_at_classical_thermal_displacements_percent_of_harmonic": 17, "four_phonon_percent_of_heat_carrying_phonons_scattering": 20, "tunnelling_percent_of_conductivity": 9}, "ground_state": {"method": "r²SCAN", "program": "dft", "energy_above_hull_meV_per_atom": 7, "magnetic_order": "antiferromagnetic"}, "notes_on_the_results": {"notes": ["The direction of the lowest principal value lies 38° from the normal to a and c.", "The conductivity would be 30% higher without four-phonon scattering, and 1% lower in the relaxation-time approximation.", "Our own correction for the longest sound waves, which phono3py's mesh samples poorly, gives 10% of the conductivity.", "Tunnelling isn't calculated again for the mean values without four-phonon scattering, with one isotope of each element and in grains, but is held at 0.36 W/(m K).", "By the fitted force constants, the lowest optical mode at Γ is 75 cm⁻¹, with 87% of its kinetic energy on Cu (87% on Cu2) and 11% on O; and the lowest mode of the waves that double the cell, at q = (0, 1/2, 0), is 50 cm⁻¹, with 72% of its kinetic energy on Cu (66% on Cu2), 17% on O and 11% on V.", "A separate calculation of its harmonic spectrum, by frozen waves, found no imaginary mode at its own wavevectors.", "The remaining notes are on the crystal's structure and ground state.", "Another structure of this formula, a measured one (COD 9015127) in space group P2_1/c, lies 5 meV per atom below the crystal.", "Without a U, the gap in r²SCAN of a compound with moments on an open d shell can be several times too narrow."]}, "run_times": {"this_property": ["Drawing of randomly displaced supercells: 3 s on 4 vCPUs (AMD EPYC).", "r²SCAN single point, 74 runs (spin-polarised): from 32 s (78 atoms, 6 k-points) to 2.6 min (130 atoms, 12 k-points) on 16 vCPUs (AMD EPYC), summing to 89 min.", "PBEsol+U single point, 3 runs (26 atoms, spin-polarised): from 9 s (32 k-points) to 34 s (126 k-points) on 16 vCPUs (AMD EPYC), summing to 52 s.", "PBEsol+U search for the lowest filling of the orbitals (26 atoms, 12 k-points, spin-polarised, light settings): 32 s on 4 vCPUs (AMD EPYC).", "PBEsol+U relaxation (26 atoms, 32 k-points, spin-polarised, 8 steps): 23 s on 16 vCPUs (AMD EPYC).", "PBEsol+U single point with band energies, 3 runs (26 atoms, 126 k-points, spin-polarised): from 21 s (bands at 15 k-points) to 40 s (bands at 131 k-points) on 16 vCPUs (AMD EPYC), summing to 85 s.", "PBEsol+U DFPT permittivity and Born charges with their ground state (26 atoms, 60 k-points, 96-point k-mesh for the field's response in a reduced basis, spin-polarised): 9.1 min on 16 vCPUs (AMD EPYC).", "phono3py and FourPhonon, phonon Boltzmann transport with three-phonon scattering and randomly sampled four-phonon processes, after a fit of force constants to given forces (13 atoms, 693 three-phonon q-points): 10 min on 16 vCPUs (AMD EPYC).", "Together these used 30 vCPU-hours."]}}